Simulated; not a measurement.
{"formula": "La3Ag2Zn2Si4", "space_group": "Immm", "property": "orbital make-up of the electronic states", "method": {"name": "r²SCAN, with Löwdin's projections of the states", "program": "our DFT code", "known_error": "In our tests on 61 crystals, our DFT code and VASP agreed within 0.05 eV on a centre and 1 point on a share nine times in ten, but another choice of orbitals often changes a share by 10 to 60% of itself, and typically moves a centre by 0.1 eV, or by 0.3 for an early metal's d and 0.7 for a metal's p."}, "notes": ["Our DFT code projects the states on free atoms' orbitals, made orthogonal by Löwdin's method, and our own script averages over energy, so counts and shares are approximate.", "A shell's centre is the mean energy of the middle 80% of its filled states, over all its element's atoms, and its marks are the means around their 10% and 90% points. Its count includes its share of the bonds, so a formally empty shell has one too.", "In our tests against measurement (in arXiv:1505.05245 and arXiv:2007.11150), r²SCAN put the d states of Zn and Cd 1.6 to 3.2 eV too high.", "Energies are from the Fermi level, and states are counted down to −12 eV, or −17 for La 5d, Zn 3d and Si 3p. A shell may have gaps between its marks, so its centre is a mean and needn't be a level. Weight in a distant band can pull a mark far out, and the centre too.", "Densities of states are of both spins, and are converged to about 5%, except beside narrow peaks and in dips. Those at the Fermi level are averaged over about 0.1 eV, so beside a steep edge they take in its tail.", "The rest of the states lies in shells that aren't named, such as most elements' outer s, or in no orbital, as between the atoms. Most metals' empty p shells aren't projected on, so their neighbours' counts and shares take in part of that weight.", "The d shell of La is wide enough to take in part of the neighbours' states, so its weight in the filled states and at the Fermi level can be too high.", "The f shell of La is empty in the free atom, so its count is mixed in from other states, and its weight in the filled states and at the Fermi level depends much on the projection."], "values": {"filled_shells": {"La 5d": {"electrons_per_atom": 2.3, "centre_eV": -2.53, "lower_mark_eV": -7.4, "upper_mark_eV": -0.3}, "La 4f": {"electrons_per_atom": 0.2, "centre_eV": -1.92, "lower_mark_eV": -5.8, "upper_mark_eV": -0.3}, "Ag 4d": {"electrons_per_atom": 9.7, "centre_eV": -5.72, "lower_mark_eV": -6.5, "upper_mark_eV": -4.7}, "Zn 3d": {"electrons_per_atom": 9.9, "centre_eV": -7.91, "lower_mark_eV": -8.3, "upper_mark_eV": -7.6}, "Si 3p": {"electrons_per_atom": 3.3, "centre_eV": -2.84, "lower_mark_eV": -6.4, "upper_mark_eV": -0.9}}, "states_at_the_fermi_level_per_eV_per_atom": 0.41, "mean_states_per_eV_per_atom_in_ranges_from_the_fermi_level": {"−1.5 to 0 eV": 0.43, "−0.3 to 0 eV": 0.36, "0 to 0.3 eV": 0.48, "0 to 1.5 eV": 0.47}, "shares_at_the_fermi_level_percent": {"La 5d": 56, "Si 3p": 20, "La 4f": 4, "Ag 4d": 3, "Zn 3d": 1, "the rest": 15}, "states_at_the_fermi_level_per_eV_per_atom_of_its_element": {"La 5d": 0.86, "La 4f": 0.066, "Ag 4d": 0.073, "Zn 3d": 0.014, "Si 3p": 0.23}}, "structure": {"cell": {"a": 4.268, "b": 4.345, "c": 25.279}, "sites": [["La", "2a", 0, 0, 0], ["La", "4j", 0.5, 0, 0.351], ["Ag", "4j", 0.5, 0, 0.0962], ["Zn", "4i", 0, 0, 0.2501], ["Si", "4i", 0, 0, 0.4528], ["Si", "4j", 0.5, 0, 0.1952]], "relaxed_in": "r²SCAN", "starting_structure": "a calculated one from the Open Quantum Materials Database"}, "ground_state": {"method": "r²SCAN", "program": "our DFT code", "energy_above_hull_meV_per_atom": 46, "magnetic_order": "none"}, "notes_on_the_results": {"notes": ["Within 1.5 eV of the Fermi level the density of states, per eV and atom and averaged over about 0.1 eV, is highest (0.99) at the upper end of that range. Within 1.5 eV of the Fermi level it is lowest (0.17) at +0.75 eV."]}, "run_times": {"this_property": ["Our DFT code, r²SCAN single point with density of states (11 atoms, 9×9×9 k-mesh, 16×16×16 k-mesh for the density of states): 83 s on 16 vCPUs (Intel Xeon)."]}}